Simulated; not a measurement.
{"property": "local vibrational modes of a defect", "host": "bulk hexagonal BN", "formula": "BN", "defect": "Si on a site of B paired with an interstitial H", "symbol": "Si_B–H_i", "charge": "0", "space_group_of_the_host": "P6_3/mmc", "series": ["Local modes of an interstitial H paired with another defect, in bulk hexagonal BN", "Local modes of Si_B–H_i in bulk hexagonal BN, by charge", "Local modes of Si_B–H_i(0) across hosts"], "method": "Every value is calculated by DFT, and not measured, in the plane-wave PAW program VASP 6.6.1, and is in the meta-GGA r²SCAN unless it's under another method's name. The cell has 96 sites, on the measured lattice (Wyckoff, Crystal Structures, volume 1, 1963), with one mean-value k-point, a cutoff of 500 eV and the PAW files B_GW, H_GW, N_GW_new and Si. Each run began with a rough one in PBEsol. The form and spin that it starts from were the lowest at this charge in HSE06, in a search of many sites, shapes and spins in our DFT code, on an earlier build, in which this charge is stable for some Fermi levels. That leaves out states whose carrier spreads into the host's bands. Such a search misses a lower form in about 4% of cases. r²SCAN relaxed that start, and moved the light atom (H#1) by ±0.02 Å along three axes. The other force constants began as the perfect supercell's in r²SCAN, with guessed springs for new bonds. Those that a local mode needs were then calculated, by further moves along it, until at least 95% of it lay along calculated moves. That analysis is by our own code. To compare methods, the screened hybrid HSE06 and the GGAs PBEsol and RPBE were each set to relax the defect in that cell, and to move it there along the highest of those modes, up to three (only the highest of a degenerate set), allowing for a small change in their shape. All keep that one lattice. Each method's own would change its values. A stretch's anharmonic levels solve Schrödinger's equation on r²SCAN's curve along that mode alone. That leaves out its coupling to bends, rotation and the neighbours' own motion, which matters most for H between two atoms or in a strong hydrogen bond. There is no dispersion term, spin–orbit coupling, temperature or zero-point expansion of the lattice.", "lab_check": "For modes of H, r²SCAN passed a check against 43 measured lines, mostly stretches, in Si, Ge, III–V and II–VI compounds and oxides. Taking the anharmonic fundamental where one is given, it was 3.3% off on average and 12% at worst, and its changes between defects in one host were 15% off, with the right sign in all 61 that were over 3%. Ten of those stretches have only a harmonic value, which was 5% too high on average. With the same anharmonic shifts, HSE06 was about 4% off (mostly too high), PBEsol 6% (mostly too low) and RPBE 3%. Over both H and heavier atoms, 45 isotope shifts were 4.6% off. Most of the measured lines were read in abstracts, reviews and tables, and no mode in a gap of the host's bands was among them.", "known_error": "In 95 defects in oxides, nitrides and other crystals with wide gaps, a cell of about twice this size changed local modes by 0.5% on average and 2.6% at most, but for one that relaxed otherwise. A 2×2×2 k-mesh changed those of about 120 defects by 0.2% on average and 3% at most. Harder PAW files at 950 eV changed 115 defects' modes by 0.5% on average and 7% at most. Moving every atom changed three defects' by at most 0.2%. A mode near a band's edge can count as local in one cell and not in another, and one can be missed if it's weakly localised, above all in a gap, or if it lies mostly on a displaced neighbour. Under 1,000 cm⁻¹ HSE06's values, which come from its forces, are now and then rough. ", "definitions": "A local mode here lies outside the perfect crystal's phonon bands (over 1% above their top, or in a gap and 2.5% clear of them), and has at least 30% of its kinetic energy on the light atoms and their neighbours. The defect's other atoms may have modes of their own, which are given apart, and only where they were calculated and lie over 2% above the bands. The point group is that of the atoms within about 3 Å of the defect, to 0.05 Å. Modes that it makes degenerate are given as one, at their mean, since the cell's shape and its k-points can split them, and can lower the point group too. Wavenumbers are harmonic unless they're called anharmonic, and are for each element's commonest isotope. Whether a mode shows in infrared absorption or Raman scattering isn't calculated. A light atom's force constants and own wavenumbers are with every other atom held, along its three principal axes, and aren't lines of a spectrum. Its quartiles are those of the wavenumbers among which its kinetic energy along that axis is shared once all atoms move. Inside the host's bands these are rough, since they rest mostly on the perfect crystal's force constants, and are no sharp lines. A small v is a vacancy.", "structure_in_r²SCAN": {"shape": "One H lies between the sites, with 1 Si at 1.44 Å, 1 N at 2.10 Å and 3 B at 2.39 to 2.42 Å. One Si lies on a 3-fold site of B, with 1 H at 1.44 Å and 3 N at 1.67 Å. Those two atoms are 1.44 Å apart.", "point_group": "C3v", "atoms_Å": {"H#1": "0.000 0.000 0.000", "Si#2": "-0.002 -0.020 -1.442"}, "largest_force_left_eV/Å": 0.006}, "electrons_in_r²SCAN": {"net_spin_μB": 0, "least_gap_within_one_spin_at_the_k_point_eV": 5.13, "energies_of_other_net_spins_above_it_unrelaxed_eV": {"2 μB": 5.09}}, "top_of_the_host's_phonon_bands_in_r²SCAN": "1541 cm⁻¹, from the force constants of a perfect cell of 168 sites. Those lack the long-range field of the longest longitudinal optical waves, which may lie higher, or in a gap. Without that field a gap among the optical bands can also close, and a mode in it then isn't listed.", "local_modes": [{"r²SCAN_wavenumber_cm⁻¹": 2535, "degeneracy": 1, "lies": "64% above the host's phonon bands", "motion": "It mainly stretches Si#2–H#1.", "shares_of_its_kinetic_energy": {"H#1": 0.97, "Si#2": 0.03}, "moves_for_a_longest_of_1": {"H#1": "0.00 0.01 1.00"}, "changes_of_bonds_with_those_moves": {"H#1–Si#2": 1.03}, "direction_of_H#1's_move": "1° from the c axis", "isotopes_in_r²SCAN": [{"change": "D in place of H at H#1", "wavenumber_cm⁻¹": 1819, "shift_cm⁻¹": -716.5, "ratio_of_H's_to_D's": 1.394}, {"change": "³⁰Si in place of ²⁸Si at Si#2", "wavenumber_cm⁻¹": 2533, "shift_cm⁻¹": -2.2}], "anharmonic_in_r²SCAN": {"fundamental_cm⁻¹": 2490, "change_from_the_harmonic_%": -1.8, "first_overtone_cm⁻¹": 4938, "fundamental_with_D_cm⁻¹": 1795, "ratio_of_H's_to_D's": 1.387, "change_in_Si#2–H#1_in_Å_and_energy_in_eV": ["-0.297 1.555", "-0.149 0.311", "0.000 0.000", "0.149 0.211", "0.297 0.716", "0.446 1.384"]}, "by_method_cm⁻¹": {"r²SCAN": 2535, "HSE06": 2553, "PBEsol": 2413, "RPBE": 2492}, "methods'_range_as_%_of_their_mean": 5.6}], "light_atoms_in_r²SCAN": [{"atom": "H#1", "neighbours_Å": {"Si#2": 1.442}, "principal_axes": [{"axis": "0.00 0.01 1.00", "force_constant_eV/Å²": 23.2, "own_wavenumber_cm⁻¹": 2501, "quartiles_cm⁻¹": [2540, 2540, 2540]}, {"axis": "0.15 0.99 -0.01", "force_constant_eV/Å²": 2.31, "own_wavenumber_cm⁻¹": 790, "quartiles_cm⁻¹": [820, 820, 820]}, {"axis": "0.99 -0.15 0.00", "force_constant_eV/Å²": 2.29, "own_wavenumber_cm⁻¹": 786, "quartiles_cm⁻¹": [810, 810, 810]}], "harmonic_zero_point_energy_saved_by_D_meV": 72}], "bonds_by_method_Å": {"H#1–Si#2": {"r²SCAN": 1.442, "HSE06": 1.44, "PBEsol": 1.463, "RPBE": 1.447}}, "host_crystal": {"primitive_cell_Å": ["2.5040 0.0000 0.0000", "-1.2520 2.1685 0.0000", "0.0000 0.0000 6.6610"], "supercell_matrices": {"96 sites": [[3, 0, 1], [-3, 0, 1], [-2, -4, -1]]}}, "run_times": ["r²SCAN relaxation, force constants and local modes, in VASP, in the small cell (97 atoms): 1,527 s on 16 vCPUs (Intel Xeon).", "HSE06 relaxation and displacements, in VASP, in the small cell (97 atoms): 1,971 s on 16 vCPUs (Intel Xeon).", "PBEsol relaxation and displacements, in VASP, in the small cell (97 atoms): 179 s on 16 vCPUs (AMD EPYC).", "RPBE relaxation and displacements, in VASP, in the small cell (97 atoms): 229 s on 16 vCPUs (Intel Xeon).", "r²SCAN single point at another spin, in VASP, in the small cell (97 atoms): 125 s on 16 vCPUs (AMD EPYC)."]}